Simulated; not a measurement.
{"series": "S on the dangling bonds in a stack of Si₃N₄ on the polar faces of GaN", "what_changes": "the site", "about": "These values are gathered from the members' own records, and the series may have further members that aren't given here. A pair of members is compared in the methods that have both. The methods disagree on it if two put it in opposite orders, each by more than any stated margin, and it's otherwise too close to tell if one is within that margin. Signs are counted likewise. A percentage is null where the mean size is within the margin. Agreement between methods doesn't show that they're right.", "quantities": [{"quantity": "the binding energy against the free atoms or radicals, in eV, with the Fermi level at mid-gap in GaN", "methods_and_checks": ["Plane-wave PAW DFT, with waves that fade out about a cutoff of 510 eV and end at 561, the one k-point (¼, ¼, ¼) and 0.01 eV of Gaussian smearing. The meta-GGA r²SCAN and the screened hybrid HSE06 each relaxed all the atoms, at a fixed lattice. The learned potential PET-MAD proposed the forms. Each defect is in its lowest held charge, and a group such as OH is whole unless a note says otherwise. A layer's band edges are calculated apart, in the same functional on a k-mesh, and lined up by the potential at its inner atoms. They are the bulk material's, and lack a thin layer's confinement, though a monolayer's are those of the lone sheet. A crystal's have r²SCAN's shift from spin–orbit coupling, which nothing else has, and a glass's lie in the tails of its bands. Against 10 measured activation energies of H₂'s reaction with dangling bonds and of the H's loss, with zero-point terms, HSE06 was 0.35 eV off on average (16% of their size). That missed our marks, but beat predicting no change between like cases. The others' mean misses were: HISS 0.36 eV (17%), r²SCAN 0.39 eV (18%). At the Si and Ge of a channel, its barriers counted from H₂ in the gas were on average 0.33 eV too low (21%), and its energies to free an H atom 0.48 eV too high (18%). Some of the measured barriers count from H₂ dissolved in the oxide, which could move that first error by 0.1 eV (6%) either way. Those are all in Si, SiGe, SiC or SiO₂, and no other material's, passivant's or step's energy was checked. r²SCAN's anharmonic X–H stretches were on average 2.6% from 12 measured ones, some of them on free surfaces. That failed our check, as it did no better between like cases than predicting no change. Against 10 measured levels of dangling bonds at Si and SiC under SiO₂, HSE06 was 0.58 eV off on average (28% of the gap). That failed our check, as it did no better between like cases than predicting no change. On Si its +1/0 levels were on average 0.31 eV too low (28%), and its 0/−1 levels 0.13 eV too high (12%). On SiC those of a C adatom over a second-layer C, which may not be the measured centre, were 2.01 eV too high (62%). On the hollow site, which was tried afterwards, its +1/0 level was 0.43 eV too low (13%), and its 0/−1 level 0.92 eV too high (28%). Against 46 measured levels of main-group defects in bulk crystals, placed in the middle of such stacks' channels, HSE06 gave a value for 43, and was 0.13 eV off on average (7% of the gap). That missed our marks, but beat predicting no change between like cases. Against 24 measured levels of transition metals placed likewise, HSE06 was 0.18 eV off on average (13% of the gap). That passed our check. Against 9 measured levels in insulators, which are less surely assigned, HSE06 gave a value for 7, and was 0.54 eV off on average (8% of the insulator's calculated gap), mostly too low. That missed our marks, but beat predicting no change between like cases. Against 36 measured valence offsets at insulators, HSE06 was 0.73 eV off on average (36% of their size), mostly too low. That missed our marks, but beat predicting no change between like cases. HSE06's isotropic hyperfine couplings were a median of 22% from 9 measured ones. That missed our marks, but beat predicting no change between like cases. For Si₃N₄ on the polar faces of GaN, the HSE06 barrier for holes from amorphous Si₃N₄ into GaN, at its (0001) face, is 0.10 eV (23%) over the median of 4 laboratories' measurements, which span 1.6 eV. For Si₃N₄ on the polar faces of GaN, the HSE06 barrier for holes from GaN into amorphous Si₃N₄, at its (000-1) face, is 0.51 eV (11% of the latter layer's calculated gap) under the median of 2 laboratories' measurements. At the nitride's K centre (a dangling bond on Si with three N behind it), HSE06 had the neutral's spin on that Si, as measured, at 6 of 6 sites, and the measured negative U at 2 of 6 sites (with no value at 1). The mean of its two levels was 1.22 eV too low (27% of the gap). This is no independent check. "], "members": [{"member": "a dangling bond on Ga, backed by three N, at H160, 0.6 Å into the GaN from interface 1, the Ga face, (0001), of GaN under Si₃N₄", "note": "At mid-gap HSE06 has the charge +1 when bare, and +1 with the passivant. The stack was built round an H atom at this site, so a larger passivant may have less room than one that was there as the insulator grew. In HSE06 the passivant isn't only a cap, as it also bonds to other atoms: in charge +3, Si201, N261 and N291; in charge +2 and +1, Si201 and N291; in charge 0 and −1, Si201. Such a charge's energies aren't those of one bond. Bare: In HSE06's charge −1 every held start rebonded, so that the defect left the site at which it was made, or spread into the glass. A level to a charge that stayed includes that rearrangement, which needn't be undone when the carrier returns. With the passivant: In charge +2 the atoms ended in different forms in HSE06 and r²SCAN, so part of their difference is one of structure. With the passivant: In HSE06's charge +2 and +1 the defect's rebonding has left Si194 short of a bond, about 5 Å away and 4.1 Å into the amorphous Si₃N₄ from interface 1, the Ga face, (0001), of GaN under Si₃N₄. A carrier on such an atom counts as staying at the defect, but the place given and the model of the images don't follow it there. ", "HSE06": 2.13, "HISS": 2.09, "r²SCAN": 2.33}, {"member": "a dangling bond on Si, backed by three N, at H168, 1.0 Å into the amorphous Si₃N₄ from interface 2, the N face, (000-1), of GaN under Si₃N₄", "note": "At mid-gap HSE06 has the charge +1 when bare, and +1 with the passivant. The stack was built round an H atom at this site, so a larger passivant may have less room than one that was there as the insulator grew. In HSE06 the passivant isn't only a cap, as it also bonds to other atoms: in charge +1 and −1, Si227. Such a charge's energies aren't those of one bond. With the passivant: In HSE06's charge +1 the defect's rebonding has left Si222 short of a bond, about 4 Å away and 3.1 Å into the amorphous Si₃N₄ from interface 2, the N face, (000-1), of GaN under Si₃N₄. A carrier on such an atom counts as staying at the defect, but the place given and the model of the images don't follow it there. With the passivant: In HSE06's charge +1 the stack's own anions have bonded to each other (N239–N271), which takes two holes. A level that makes such a bond may be the stack's own, and the search reaches it beside only some defects.", "HSE06": 2.51, "HISS": 2.76, "r²SCAN": 2.59}], "agreement": {"margin": 0.05, "all methods": {"on_each_member's_sign": {"agree": 2, "disagree": 0}, "on_each_pair's_order": {"agree": 1, "disagree": 0}}, "HISS against HSE06": {"on_each_member's_sign": {"agree": 2, "disagree": 0}, "on_each_pair's_order": {"agree": 1, "disagree": 0}, "mean_difference": 0.105, "mean_absolute_difference_as_percent_of_the_mean_size": 6.3, "mean_absolute_difference_in_changes_between_members_as_percent_of_their_mean_size": 76.3}, "r²SCAN against HSE06": {"on_each_member's_sign": {"agree": 2, "disagree": 0}, "on_each_pair's_order": {"agree": 1, "disagree": 0}, "mean_difference": 0.14, "mean_absolute_difference_as_percent_of_the_mean_size": 6.0, "mean_absolute_difference_in_changes_between_members_as_percent_of_their_mean_size": 31.6}}}, {"quantity": "the energy that passivation takes up, in eV, with atoms exchanged with their elements and the Fermi level at mid-gap in GaN", "methods_and_checks": ["Plane-wave PAW DFT, with waves that fade out about a cutoff of 510 eV and end at 561, the one k-point (¼, ¼, ¼) and 0.01 eV of Gaussian smearing. The meta-GGA r²SCAN and the screened hybrid HSE06 each relaxed all the atoms, at a fixed lattice. The learned potential PET-MAD proposed the forms. Each defect is in its lowest held charge, and a group such as OH is whole unless a note says otherwise. A layer's band edges are calculated apart, in the same functional on a k-mesh, and lined up by the potential at its inner atoms. They are the bulk material's, and lack a thin layer's confinement, though a monolayer's are those of the lone sheet. A crystal's have r²SCAN's shift from spin–orbit coupling, which nothing else has, and a glass's lie in the tails of its bands. Against 10 measured activation energies of H₂'s reaction with dangling bonds and of the H's loss, with zero-point terms, HSE06 was 0.35 eV off on average (16% of their size). That missed our marks, but beat predicting no change between like cases. The others' mean misses were: HISS 0.36 eV (17%), r²SCAN 0.39 eV (18%). At the Si and Ge of a channel, its barriers counted from H₂ in the gas were on average 0.33 eV too low (21%), and its energies to free an H atom 0.48 eV too high (18%). Some of the measured barriers count from H₂ dissolved in the oxide, which could move that first error by 0.1 eV (6%) either way. Those are all in Si, SiGe, SiC or SiO₂, and no other material's, passivant's or step's energy was checked. r²SCAN's anharmonic X–H stretches were on average 2.6% from 12 measured ones, some of them on free surfaces. That failed our check, as it did no better between like cases than predicting no change. Against 10 measured levels of dangling bonds at Si and SiC under SiO₂, HSE06 was 0.58 eV off on average (28% of the gap). That failed our check, as it did no better between like cases than predicting no change. On Si its +1/0 levels were on average 0.31 eV too low (28%), and its 0/−1 levels 0.13 eV too high (12%). On SiC those of a C adatom over a second-layer C, which may not be the measured centre, were 2.01 eV too high (62%). On the hollow site, which was tried afterwards, its +1/0 level was 0.43 eV too low (13%), and its 0/−1 level 0.92 eV too high (28%). Against 46 measured levels of main-group defects in bulk crystals, placed in the middle of such stacks' channels, HSE06 gave a value for 43, and was 0.13 eV off on average (7% of the gap). That missed our marks, but beat predicting no change between like cases. Against 24 measured levels of transition metals placed likewise, HSE06 was 0.18 eV off on average (13% of the gap). That passed our check. Against 9 measured levels in insulators, which are less surely assigned, HSE06 gave a value for 7, and was 0.54 eV off on average (8% of the insulator's calculated gap), mostly too low. That missed our marks, but beat predicting no change between like cases. Against 36 measured valence offsets at insulators, HSE06 was 0.73 eV off on average (36% of their size), mostly too low. That missed our marks, but beat predicting no change between like cases. HSE06's isotropic hyperfine couplings were a median of 22% from 9 measured ones. That missed our marks, but beat predicting no change between like cases. For Si₃N₄ on the polar faces of GaN, the HSE06 barrier for holes from amorphous Si₃N₄ into GaN, at its (0001) face, is 0.10 eV (23%) over the median of 4 laboratories' measurements, which span 1.6 eV. For Si₃N₄ on the polar faces of GaN, the HSE06 barrier for holes from GaN into amorphous Si₃N₄, at its (000-1) face, is 0.51 eV (11% of the latter layer's calculated gap) under the median of 2 laboratories' measurements. At the nitride's K centre (a dangling bond on Si with three N behind it), HSE06 had the neutral's spin on that Si, as measured, at 6 of 6 sites, and the measured negative U at 2 of 6 sites (with no value at 1). The mean of its two levels was 1.22 eV too low (27% of the gap). This is no independent check. "], "members": [{"member": "a dangling bond on Ga, backed by three N, at H160, 0.6 Å into the GaN from interface 1, the Ga face, (0001), of GaN under Si₃N₄", "note": "At mid-gap HSE06 has the charge +1 when bare, and +1 with the passivant. The stack was built round an H atom at this site, so a larger passivant may have less room than one that was there as the insulator grew. In HSE06 the passivant isn't only a cap, as it also bonds to other atoms: in charge +3, Si201, N261 and N291; in charge +2 and +1, Si201 and N291; in charge 0 and −1, Si201. Such a charge's energies aren't those of one bond. Bare: In HSE06's charge −1 every held start rebonded, so that the defect left the site at which it was made, or spread into the glass. A level to a charge that stayed includes that rearrangement, which needn't be undone when the carrier returns. With the passivant: In charge +2 the atoms ended in different forms in HSE06 and r²SCAN, so part of their difference is one of structure. With the passivant: In HSE06's charge +2 and +1 the defect's rebonding has left Si194 short of a bond, about 5 Å away and 4.1 Å into the amorphous Si₃N₄ from interface 1, the Ga face, (0001), of GaN under Si₃N₄. A carrier on such an atom counts as staying at the defect, but the place given and the model of the images don't follow it there. ", "HSE06": 0.72, "HISS": 0.6, "r²SCAN": 0.62}, {"member": "a dangling bond on Si, backed by three N, at H168, 1.0 Å into the amorphous Si₃N₄ from interface 2, the N face, (000-1), of GaN under Si₃N₄", "note": "At mid-gap HSE06 has the charge +1 when bare, and +1 with the passivant. The stack was built round an H atom at this site, so a larger passivant may have less room than one that was there as the insulator grew. In HSE06 the passivant isn't only a cap, as it also bonds to other atoms: in charge +1 and −1, Si227. Such a charge's energies aren't those of one bond. With the passivant: In HSE06's charge +1 the defect's rebonding has left Si222 short of a bond, about 4 Å away and 3.1 Å into the amorphous Si₃N₄ from interface 2, the N face, (000-1), of GaN under Si₃N₄. A carrier on such an atom counts as staying at the defect, but the place given and the model of the images don't follow it there. With the passivant: In HSE06's charge +1 the stack's own anions have bonded to each other (N239–N271), which takes two holes. A level that makes such a bond may be the stack's own, and the search reaches it beside only some defects.", "HSE06": 0.33, "HISS": -0.06, "r²SCAN": 0.36}], "agreement": {"margin": 0.05, "all methods": {"on_each_member's_sign": {"agree": 1, "disagree": 1}, "on_each_pair's_order": {"agree": 1, "disagree": 0}}, "HISS against HSE06": {"on_each_member's_sign": {"agree": 1, "disagree": 1}, "on_each_pair's_order": {"agree": 1, "disagree": 0}, "mean_difference": -0.255, "mean_absolute_difference_as_percent_of_the_mean_size": 48.6, "mean_absolute_difference_in_changes_between_members_as_percent_of_their_mean_size": 69.2}, "r²SCAN against HSE06": {"on_each_member's_sign": {"agree": 2, "disagree": 0}, "on_each_pair's_order": {"agree": 1, "disagree": 0}, "mean_difference": -0.035, "mean_absolute_difference_as_percent_of_the_mean_size": 12.4, "mean_absolute_difference_in_changes_between_members_as_percent_of_their_mean_size": 33.3}}}, {"quantity": "the level +1/0 with the passivant, in eV over the valence edge of GaN", "methods_and_checks": ["Plane-wave PAW DFT, with waves that fade out about a cutoff of 510 eV and end at 561, the one k-point (¼, ¼, ¼) and 0.01 eV of Gaussian smearing. The meta-GGA r²SCAN and the screened hybrid HSE06 each relaxed all the atoms, at a fixed lattice. The learned potential PET-MAD proposed the forms. Each defect is in its lowest held charge, and a group such as OH is whole unless a note says otherwise. A layer's band edges are calculated apart, in the same functional on a k-mesh, and lined up by the potential at its inner atoms. They are the bulk material's, and lack a thin layer's confinement, though a monolayer's are those of the lone sheet. A crystal's have r²SCAN's shift from spin–orbit coupling, which nothing else has, and a glass's lie in the tails of its bands. Against 10 measured activation energies of H₂'s reaction with dangling bonds and of the H's loss, with zero-point terms, HSE06 was 0.35 eV off on average (16% of their size). That missed our marks, but beat predicting no change between like cases. The others' mean misses were: HISS 0.36 eV (17%), r²SCAN 0.39 eV (18%). At the Si and Ge of a channel, its barriers counted from H₂ in the gas were on average 0.33 eV too low (21%), and its energies to free an H atom 0.48 eV too high (18%). Some of the measured barriers count from H₂ dissolved in the oxide, which could move that first error by 0.1 eV (6%) either way. Those are all in Si, SiGe, SiC or SiO₂, and no other material's, passivant's or step's energy was checked. r²SCAN's anharmonic X–H stretches were on average 2.6% from 12 measured ones, some of them on free surfaces. That failed our check, as it did no better between like cases than predicting no change. Against 10 measured levels of dangling bonds at Si and SiC under SiO₂, HSE06 was 0.58 eV off on average (28% of the gap). That failed our check, as it did no better between like cases than predicting no change. On Si its +1/0 levels were on average 0.31 eV too low (28%), and its 0/−1 levels 0.13 eV too high (12%). On SiC those of a C adatom over a second-layer C, which may not be the measured centre, were 2.01 eV too high (62%). On the hollow site, which was tried afterwards, its +1/0 level was 0.43 eV too low (13%), and its 0/−1 level 0.92 eV too high (28%). Against 46 measured levels of main-group defects in bulk crystals, placed in the middle of such stacks' channels, HSE06 gave a value for 43, and was 0.13 eV off on average (7% of the gap). That missed our marks, but beat predicting no change between like cases. Against 24 measured levels of transition metals placed likewise, HSE06 was 0.18 eV off on average (13% of the gap). That passed our check. Against 9 measured levels in insulators, which are less surely assigned, HSE06 gave a value for 7, and was 0.54 eV off on average (8% of the insulator's calculated gap), mostly too low. That missed our marks, but beat predicting no change between like cases. Against 36 measured valence offsets at insulators, HSE06 was 0.73 eV off on average (36% of their size), mostly too low. That missed our marks, but beat predicting no change between like cases. HSE06's isotropic hyperfine couplings were a median of 22% from 9 measured ones. That missed our marks, but beat predicting no change between like cases. For Si₃N₄ on the polar faces of GaN, the HSE06 barrier for holes from amorphous Si₃N₄ into GaN, at its (0001) face, is 0.10 eV (23%) over the median of 4 laboratories' measurements, which span 1.6 eV. For Si₃N₄ on the polar faces of GaN, the HSE06 barrier for holes from GaN into amorphous Si₃N₄, at its (000-1) face, is 0.51 eV (11% of the latter layer's calculated gap) under the median of 2 laboratories' measurements. At the nitride's K centre (a dangling bond on Si with three N behind it), HSE06 had the neutral's spin on that Si, as measured, at 6 of 6 sites, and the measured negative U at 2 of 6 sites (with no value at 1). The mean of its two levels was 1.22 eV too low (27% of the gap). This is no independent check. "], "members": [{"member": "a dangling bond on Ga, backed by three N, at H160, 0.6 Å into the GaN from interface 1, the Ga face, (0001), of GaN under Si₃N₄", "note": "In HSE06 these two charges are never the lowest together. The stack was built round an H atom at this site, so a larger passivant may have less room than one that was there as the insulator grew. In HSE06 the passivant isn't only a cap, as it also bonds to other atoms: in charge +3, Si201, N261 and N291; in charge +2 and +1, Si201 and N291; in charge 0 and −1, Si201. Such a charge's energies aren't those of one bond. Bare: In HSE06's charge −1 every held start rebonded, so that the defect left the site at which it was made, or spread into the glass. A level to a charge that stayed includes that rearrangement, which needn't be undone when the carrier returns. With the passivant: In charge +2 the atoms ended in different forms in HSE06 and r²SCAN, so part of their difference is one of structure. With the passivant: In HSE06's charge +2 and +1 the defect's rebonding has left Si194 short of a bond, about 5 Å away and 4.1 Å into the amorphous Si₃N₄ from interface 1, the Ga face, (0001), of GaN under Si₃N₄. A carrier on such an atom counts as staying at the defect, but the place given and the model of the images don't follow it there. ", "HSE06": 2.02, "HISS": 2.49, "TASK": 1.36, "r²SCAN": 1.29}, {"member": "a dangling bond on Si, backed by three N, at H168, 1.0 Å into the amorphous Si₃N₄ from interface 2, the N face, (000-1), of GaN under Si₃N₄", "note": "In HSE06 these two charges are never the lowest together. The stack was built round an H atom at this site, so a larger passivant may have less room than one that was there as the insulator grew. In HSE06 the passivant isn't only a cap, as it also bonds to other atoms: in charge +1 and −1, Si227. Such a charge's energies aren't those of one bond. With the passivant: In HSE06's charge +1 the defect's rebonding has left Si222 short of a bond, about 4 Å away and 3.1 Å into the amorphous Si₃N₄ from interface 2, the N face, (000-1), of GaN under Si₃N₄. A carrier on such an atom counts as staying at the defect, but the place given and the model of the images don't follow it there. With the passivant: In HSE06's charge +1 the stack's own anions have bonded to each other (N239–N271), which takes two holes. A level that makes such a bond may be the stack's own, and the search reaches it beside only some defects.", "HSE06": 2.51, "HISS": 3.06, "TASK": 1.76, "r²SCAN": 1.65}], "agreement": {"margin": 0.05, "HISS against HSE06": {"on_each_member's_sign": {"agree": 2, "disagree": 0}, "on_each_pair's_order": {"agree": 1, "disagree": 0}, "mean_difference": 0.51, "mean_absolute_difference_as_percent_of_the_mean_size": 22.5, "mean_absolute_difference_in_changes_between_members_as_percent_of_their_mean_size": 16.3}, "TASK against HSE06": {"on_each_member's_sign": {"agree": 2, "disagree": 0}, "on_each_pair's_order": {"agree": 1, "disagree": 0}, "mean_difference": -0.705, "mean_absolute_difference_as_percent_of_the_mean_size": 31.1, "mean_absolute_difference_in_changes_between_members_as_percent_of_their_mean_size": 18.4}, "r²SCAN against HSE06": {"on_each_member's_sign": {"agree": 2, "disagree": 0}, "on_each_pair's_order": {"agree": 1, "disagree": 0}, "mean_difference": -0.795, "mean_absolute_difference_as_percent_of_the_mean_size": 35.1, "mean_absolute_difference_in_changes_between_members_as_percent_of_their_mean_size": 26.5}}}, {"quantity": "the level +1/−1 with the passivant, in eV over the valence edge of GaN", "methods_and_checks": ["Plane-wave PAW DFT, with waves that fade out about a cutoff of 510 eV and end at 561, the one k-point (¼, ¼, ¼) and 0.01 eV of Gaussian smearing. The meta-GGA r²SCAN and the screened hybrid HSE06 each relaxed all the atoms, at a fixed lattice. The learned potential PET-MAD proposed the forms. Each defect is in its lowest held charge, and a group such as OH is whole unless a note says otherwise. A layer's band edges are calculated apart, in the same functional on a k-mesh, and lined up by the potential at its inner atoms. They are the bulk material's, and lack a thin layer's confinement, though a monolayer's are those of the lone sheet. A crystal's have r²SCAN's shift from spin–orbit coupling, which nothing else has, and a glass's lie in the tails of its bands. Against 10 measured activation energies of H₂'s reaction with dangling bonds and of the H's loss, with zero-point terms, HSE06 was 0.35 eV off on average (16% of their size). That missed our marks, but beat predicting no change between like cases. The others' mean misses were: HISS 0.36 eV (17%), r²SCAN 0.39 eV (18%). At the Si and Ge of a channel, its barriers counted from H₂ in the gas were on average 0.33 eV too low (21%), and its energies to free an H atom 0.48 eV too high (18%). Some of the measured barriers count from H₂ dissolved in the oxide, which could move that first error by 0.1 eV (6%) either way. Those are all in Si, SiGe, SiC or SiO₂, and no other material's, passivant's or step's energy was checked. r²SCAN's anharmonic X–H stretches were on average 2.6% from 12 measured ones, some of them on free surfaces. That failed our check, as it did no better between like cases than predicting no change. Against 10 measured levels of dangling bonds at Si and SiC under SiO₂, HSE06 was 0.58 eV off on average (28% of the gap). That failed our check, as it did no better between like cases than predicting no change. On Si its +1/0 levels were on average 0.31 eV too low (28%), and its 0/−1 levels 0.13 eV too high (12%). On SiC those of a C adatom over a second-layer C, which may not be the measured centre, were 2.01 eV too high (62%). On the hollow site, which was tried afterwards, its +1/0 level was 0.43 eV too low (13%), and its 0/−1 level 0.92 eV too high (28%). Against 46 measured levels of main-group defects in bulk crystals, placed in the middle of such stacks' channels, HSE06 gave a value for 43, and was 0.13 eV off on average (7% of the gap). That missed our marks, but beat predicting no change between like cases. Against 24 measured levels of transition metals placed likewise, HSE06 was 0.18 eV off on average (13% of the gap). That passed our check. Against 9 measured levels in insulators, which are less surely assigned, HSE06 gave a value for 7, and was 0.54 eV off on average (8% of the insulator's calculated gap), mostly too low. That missed our marks, but beat predicting no change between like cases. Against 36 measured valence offsets at insulators, HSE06 was 0.73 eV off on average (36% of their size), mostly too low. That missed our marks, but beat predicting no change between like cases. HSE06's isotropic hyperfine couplings were a median of 22% from 9 measured ones. That missed our marks, but beat predicting no change between like cases. For Si₃N₄ on the polar faces of GaN, the HSE06 barrier for holes from amorphous Si₃N₄ into GaN, at its (0001) face, is 0.10 eV (23%) over the median of 4 laboratories' measurements, which span 1.6 eV. For Si₃N₄ on the polar faces of GaN, the HSE06 barrier for holes from GaN into amorphous Si₃N₄, at its (000-1) face, is 0.51 eV (11% of the latter layer's calculated gap) under the median of 2 laboratories' measurements. At the nitride's K centre (a dangling bond on Si with three N behind it), HSE06 had the neutral's spin on that Si, as measured, at 6 of 6 sites, and the measured negative U at 2 of 6 sites (with no value at 1). The mean of its two levels was 1.22 eV too low (27% of the gap). This is no independent check. "], "members": [{"member": "a dangling bond on Ga, backed by three N, at H160, 0.6 Å into the GaN from interface 1, the Ga face, (0001), of GaN under Si₃N₄", "note": "The stack was built round an H atom at this site, so a larger passivant may have less room than one that was there as the insulator grew. In HSE06 the passivant isn't only a cap, as it also bonds to other atoms: in charge +3, Si201, N261 and N291; in charge +2 and +1, Si201 and N291; in charge 0 and −1, Si201. Such a charge's energies aren't those of one bond. Bare: In HSE06's charge −1 every held start rebonded, so that the defect left the site at which it was made, or spread into the glass. A level to a charge that stayed includes that rearrangement, which needn't be undone when the carrier returns. With the passivant: In charge +2 the atoms ended in different forms in HSE06 and r²SCAN, so part of their difference is one of structure. With the passivant: In HSE06's charge +2 and +1 the defect's rebonding has left Si194 short of a bond, about 5 Å away and 4.1 Å into the amorphous Si₃N₄ from interface 1, the Ga face, (0001), of GaN under Si₃N₄. A carrier on such an atom counts as staying at the defect, but the place given and the model of the images don't follow it there. ", "HSE06": 1.79, "HISS": 2.19, "TASK": 1.18, "r²SCAN": 1.2}, {"member": "a dangling bond on Si, backed by three N, at H168, 1.0 Å into the amorphous Si₃N₄ from interface 2, the N face, (000-1), of GaN under Si₃N₄", "note": "The stack was built round an H atom at this site, so a larger passivant may have less room than one that was there as the insulator grew. In HSE06 the passivant isn't only a cap, as it also bonds to other atoms: in charge +1 and −1, Si227. Such a charge's energies aren't those of one bond. With the passivant: In HSE06's charge +1 the defect's rebonding has left Si222 short of a bond, about 4 Å away and 3.1 Å into the amorphous Si₃N₄ from interface 2, the N face, (000-1), of GaN under Si₃N₄. A carrier on such an atom counts as staying at the defect, but the place given and the model of the images don't follow it there. With the passivant: In HSE06's charge +1 the stack's own anions have bonded to each other (N239–N271), which takes two holes. A level that makes such a bond may be the stack's own, and the search reaches it beside only some defects.", "HSE06": 2.08, "HISS": 2.55, "TASK": 1.47, "r²SCAN": 1.43}], "agreement": {"margin": 0.05, "HISS against HSE06": {"on_each_member's_sign": {"agree": 2, "disagree": 0}, "on_each_pair's_order": {"agree": 1, "disagree": 0}, "mean_difference": 0.435, "mean_absolute_difference_as_percent_of_the_mean_size": 22.5, "mean_absolute_difference_in_changes_between_members_as_percent_of_their_mean_size": 24.1}, "TASK against HSE06": {"on_each_member's_sign": {"agree": 2, "disagree": 0}, "on_each_pair's_order": {"agree": 1, "disagree": 0}, "mean_difference": -0.61, "mean_absolute_difference_as_percent_of_the_mean_size": 31.5, "mean_absolute_difference_in_changes_between_members_as_percent_of_their_mean_size": 0.0}, "r²SCAN against HSE06": {"on_each_member's_sign": {"agree": 2, "disagree": 0}, "on_each_pair's_order": {"agree": 1, "disagree": 0}, "mean_difference": -0.62, "mean_absolute_difference_as_percent_of_the_mean_size": 32.0, "mean_absolute_difference_in_changes_between_members_as_percent_of_their_mean_size": 20.7}}}, {"quantity": "the level 0/−1 with the passivant, in eV over the valence edge of GaN", "methods_and_checks": ["Plane-wave PAW DFT, with waves that fade out about a cutoff of 510 eV and end at 561, the one k-point (¼, ¼, ¼) and 0.01 eV of Gaussian smearing. The meta-GGA r²SCAN and the screened hybrid HSE06 each relaxed all the atoms, at a fixed lattice. The learned potential PET-MAD proposed the forms. Each defect is in its lowest held charge, and a group such as OH is whole unless a note says otherwise. A layer's band edges are calculated apart, in the same functional on a k-mesh, and lined up by the potential at its inner atoms. They are the bulk material's, and lack a thin layer's confinement, though a monolayer's are those of the lone sheet. A crystal's have r²SCAN's shift from spin–orbit coupling, which nothing else has, and a glass's lie in the tails of its bands. Against 10 measured activation energies of H₂'s reaction with dangling bonds and of the H's loss, with zero-point terms, HSE06 was 0.35 eV off on average (16% of their size). That missed our marks, but beat predicting no change between like cases. The others' mean misses were: HISS 0.36 eV (17%), r²SCAN 0.39 eV (18%). At the Si and Ge of a channel, its barriers counted from H₂ in the gas were on average 0.33 eV too low (21%), and its energies to free an H atom 0.48 eV too high (18%). Some of the measured barriers count from H₂ dissolved in the oxide, which could move that first error by 0.1 eV (6%) either way. Those are all in Si, SiGe, SiC or SiO₂, and no other material's, passivant's or step's energy was checked. r²SCAN's anharmonic X–H stretches were on average 2.6% from 12 measured ones, some of them on free surfaces. That failed our check, as it did no better between like cases than predicting no change. Against 10 measured levels of dangling bonds at Si and SiC under SiO₂, HSE06 was 0.58 eV off on average (28% of the gap). That failed our check, as it did no better between like cases than predicting no change. On Si its +1/0 levels were on average 0.31 eV too low (28%), and its 0/−1 levels 0.13 eV too high (12%). On SiC those of a C adatom over a second-layer C, which may not be the measured centre, were 2.01 eV too high (62%). On the hollow site, which was tried afterwards, its +1/0 level was 0.43 eV too low (13%), and its 0/−1 level 0.92 eV too high (28%). Against 46 measured levels of main-group defects in bulk crystals, placed in the middle of such stacks' channels, HSE06 gave a value for 43, and was 0.13 eV off on average (7% of the gap). That missed our marks, but beat predicting no change between like cases. Against 24 measured levels of transition metals placed likewise, HSE06 was 0.18 eV off on average (13% of the gap). That passed our check. Against 9 measured levels in insulators, which are less surely assigned, HSE06 gave a value for 7, and was 0.54 eV off on average (8% of the insulator's calculated gap), mostly too low. That missed our marks, but beat predicting no change between like cases. Against 36 measured valence offsets at insulators, HSE06 was 0.73 eV off on average (36% of their size), mostly too low. That missed our marks, but beat predicting no change between like cases. HSE06's isotropic hyperfine couplings were a median of 22% from 9 measured ones. That missed our marks, but beat predicting no change between like cases. For Si₃N₄ on the polar faces of GaN, the HSE06 barrier for holes from amorphous Si₃N₄ into GaN, at its (0001) face, is 0.10 eV (23%) over the median of 4 laboratories' measurements, which span 1.6 eV. For Si₃N₄ on the polar faces of GaN, the HSE06 barrier for holes from GaN into amorphous Si₃N₄, at its (000-1) face, is 0.51 eV (11% of the latter layer's calculated gap) under the median of 2 laboratories' measurements. At the nitride's K centre (a dangling bond on Si with three N behind it), HSE06 had the neutral's spin on that Si, as measured, at 6 of 6 sites, and the measured negative U at 2 of 6 sites (with no value at 1). The mean of its two levels was 1.22 eV too low (27% of the gap). This is no independent check. "], "members": [{"member": "a dangling bond on Ga, backed by three N, at H160, 0.6 Å into the GaN from interface 1, the Ga face, (0001), of GaN under Si₃N₄", "note": "In HSE06 these two charges are never the lowest together. The stack was built round an H atom at this site, so a larger passivant may have less room than one that was there as the insulator grew. In HSE06 the passivant isn't only a cap, as it also bonds to other atoms: in charge +3, Si201, N261 and N291; in charge +2 and +1, Si201 and N291; in charge 0 and −1, Si201. Such a charge's energies aren't those of one bond. Bare: In HSE06's charge −1 every held start rebonded, so that the defect left the site at which it was made, or spread into the glass. A level to a charge that stayed includes that rearrangement, which needn't be undone when the carrier returns. With the passivant: In charge +2 the atoms ended in different forms in HSE06 and r²SCAN, so part of their difference is one of structure. With the passivant: In HSE06's charge +2 and +1 the defect's rebonding has left Si194 short of a bond, about 5 Å away and 4.1 Å into the amorphous Si₃N₄ from interface 1, the Ga face, (0001), of GaN under Si₃N₄. A carrier on such an atom counts as staying at the defect, but the place given and the model of the images don't follow it there. ", "HSE06": 1.55, "HISS": 1.89, "TASK": 1.0, "r²SCAN": 1.1}, {"member": "a dangling bond on Si, backed by three N, at H168, 1.0 Å into the amorphous Si₃N₄ from interface 2, the N face, (000-1), of GaN under Si₃N₄", "note": "In HSE06 these two charges are never the lowest together. The stack was built round an H atom at this site, so a larger passivant may have less room than one that was there as the insulator grew. In HSE06 the passivant isn't only a cap, as it also bonds to other atoms: in charge +1 and −1, Si227. Such a charge's energies aren't those of one bond. With the passivant: In HSE06's charge +1 the defect's rebonding has left Si222 short of a bond, about 4 Å away and 3.1 Å into the amorphous Si₃N₄ from interface 2, the N face, (000-1), of GaN under Si₃N₄. A carrier on such an atom counts as staying at the defect, but the place given and the model of the images don't follow it there. With the passivant: In HSE06's charge +1 the stack's own anions have bonded to each other (N239–N271), which takes two holes. A level that makes such a bond may be the stack's own, and the search reaches it beside only some defects.", "HSE06": 1.66, "HISS": 2.04, "TASK": 1.18, "r²SCAN": 1.21}], "agreement": {"margin": 0.05, "HISS against HSE06": {"on_each_member's_sign": {"agree": 2, "disagree": 0}, "on_each_pair's_order": {"agree": 1, "disagree": 0}, "mean_difference": 0.36, "mean_absolute_difference_as_percent_of_the_mean_size": 22.4, "mean_absolute_difference_in_changes_between_members_as_percent_of_their_mean_size": 36.4}, "TASK against HSE06": {"on_each_member's_sign": {"agree": 2, "disagree": 0}, "on_each_pair's_order": {"agree": 1, "disagree": 0}, "mean_difference": -0.515, "mean_absolute_difference_as_percent_of_the_mean_size": 32.1, "mean_absolute_difference_in_changes_between_members_as_percent_of_their_mean_size": 63.6}, "r²SCAN against HSE06": {"on_each_member's_sign": {"agree": 2, "disagree": 0}, "on_each_pair's_order": {"agree": 1, "disagree": 0}, "mean_difference": -0.45, "mean_absolute_difference_as_percent_of_the_mean_size": 28.0, "mean_absolute_difference_in_changes_between_members_as_percent_of_their_mean_size": 0.0}}}]}